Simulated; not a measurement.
{"formula": "Ge3N4", "space_group": "P6_3/m", "property": "shifts of the vibrations at Γ with pressure", "method": {"name": "harmonic modes at Γ, from force constants by perturbation theory in r²SCAN, in cells with 2% less and more volume, with the shape and atoms relaxed", "program": "The DFT code, with our own scripts for the modes and their slopes", "known_error": "In our tests on 14 insulators without moments, half of 62 measured slopes, all under 10 cm⁻¹ per GPa, were met within 0.4, and nine in ten within 1.1."}, "notes": ["A Grüneisen parameter is −d ln ν/d ln V, and a slope is that times the frequency over the bulk modulus, both at zero pressure and 0 K.", "In our tests, two codes' Grüneisen parameters differed by up to 0.15 for lines above 170 cm⁻¹, and mostly by up to 0.4 for those from 90 to 150, and none under 90 was compared. For a line near 90 cm⁻¹ that pressure softens fast, they were −5.9 and −4.4.", "Polar modes are taken at their transverse frequencies.", "The remaining notes are on the crystal's structure and ground state.", "The gap in r²SCAN is typically 20 to 30% too narrow, by our tests."], "values": {"highest_mode_slope_cm-1_per_GPa": 5.9, "highest_mode_gruneisen_parameter": 1.29, "least_gruneisen_parameter_of_modes_from_50_cm-1": -3.4, "modes": [{"frequency_cm-1": 113, "symmetry": "Ag", "allowed_in": "Raman", "gruneisen_parameter": 0.1, "slope_cm-1_per_GPa": 0.0, "kinetic_energy_and_motion": "Ge 89%"}, {"frequency_cm-1": 118, "symmetry": "E2g", "allowed_in": "Raman", "gruneisen_parameter": -0.9, "slope_cm-1_per_GPa": -0.5, "kinetic_energy_and_motion": "Ge 70%, N 30%"}, {"frequency_cm-1": 131, "symmetry": "E1g", "allowed_in": "Raman", "gruneisen_parameter": 0.0, "slope_cm-1_per_GPa": 0.0, "kinetic_energy_and_motion": "Ge 87%"}, {"frequency_cm-1": 160, "symmetry": "Bu", "allowed_in": "neither Raman nor infrared", "gruneisen_parameter": -3.4, "slope_cm-1_per_GPa": -2.8, "kinetic_energy_and_motion": "N 90%"}, {"frequency_cm-1": 172, "symmetry": "E2u", "allowed_in": "neither Raman nor infrared", "gruneisen_parameter": -0.17, "slope_cm-1_per_GPa": -0.1, "kinetic_energy_and_motion": "Ge 89%"}, {"frequency_cm-1": 173, "symmetry": "Bg", "allowed_in": "neither Raman nor infrared", "gruneisen_parameter": -0.22, "slope_cm-1_per_GPa": -0.2, "kinetic_energy_and_motion": "Ge 72%, N 28%"}, {"frequency_cm-1": 240, "symmetry": "Au", "allowed_in": "infrared", "gruneisen_parameter": -1.4, "slope_cm-1_per_GPa": -1.7, "kinetic_energy_and_motion": "N 96%"}, {"frequency_cm-1": 246, "symmetry": "Bg", "allowed_in": "neither Raman nor infrared", "gruneisen_parameter": -1.2, "slope_cm-1_per_GPa": -1.5, "kinetic_energy_and_motion": "N 81%, Ge 19%"}, {"frequency_cm-1": 280, "symmetry": "E1u", "allowed_in": "infrared", "gruneisen_parameter": 0.44, "slope_cm-1_per_GPa": 0.6, "kinetic_energy_and_motion": "N 56%, Ge 44%"}, {"frequency_cm-1": 284, "symmetry": "E2g", "allowed_in": "Raman", "gruneisen_parameter": 0.28, "slope_cm-1_per_GPa": 0.4, "kinetic_energy_and_motion": "N 52%, Ge 48%"}, {"frequency_cm-1": 319, "symmetry": "Bu", "allowed_in": "neither Raman nor infrared", "gruneisen_parameter": 0.22, "slope_cm-1_per_GPa": 0.3, "kinetic_energy_and_motion": "Ge 87%"}, {"frequency_cm-1": 321, "symmetry": "Ag", "allowed_in": "Raman", "gruneisen_parameter": 1.35, "slope_cm-1_per_GPa": 2.2, "kinetic_energy_and_motion": "Ge 53%, N 47%"}, {"frequency_cm-1": 343, "symmetry": "E1u", "allowed_in": "infrared", "gruneisen_parameter": 0.2, "slope_cm-1_per_GPa": 0.3, "kinetic_energy_and_motion": "Ge 58%, N 42%"}, {"frequency_cm-1": 374, "symmetry": "Bu", "allowed_in": "neither Raman nor infrared", "gruneisen_parameter": 1.32, "slope_cm-1_per_GPa": 2.5, "kinetic_energy_and_motion": "Ge 99%"}, {"frequency_cm-1": 380, "symmetry": "E2g", "allowed_in": "Raman", "gruneisen_parameter": 0.84, "slope_cm-1_per_GPa": 1.6, "kinetic_energy_and_motion": "Ge 71%, N 29%"}, {"frequency_cm-1": 448, "symmetry": "Ag", "allowed_in": "Raman", "gruneisen_parameter": 0.56, "slope_cm-1_per_GPa": 1.3, "kinetic_energy_and_motion": "N 53%, Ge 47%"}, {"frequency_cm-1": 724, "symmetry": "Au", "allowed_in": "infrared", "gruneisen_parameter": 1.52, "slope_cm-1_per_GPa": 5.5, "kinetic_energy_and_motion": "N 84%, Ge 16%; stretches Ge–N"}, {"frequency_cm-1": 742, "symmetry": "E1g", "allowed_in": "Raman", "gruneisen_parameter": 1.52, "slope_cm-1_per_GPa": 5.7, "kinetic_energy_and_motion": "N 87%; stretches Ge–N"}, {"frequency_cm-1": 755, "symmetry": "E2u", "allowed_in": "neither Raman nor infrared", "gruneisen_parameter": 1.53, "slope_cm-1_per_GPa": 5.8, "kinetic_energy_and_motion": "N 89%; stretches Ge–N"}, {"frequency_cm-1": 760, "symmetry": "E1u", "allowed_in": "infrared", "gruneisen_parameter": 1.53, "slope_cm-1_per_GPa": 5.8, "kinetic_energy_and_motion": "N 87%; stretches Ge–N"}, {"frequency_cm-1": 773, "symmetry": "Bg", "allowed_in": "neither Raman nor infrared", "gruneisen_parameter": 1.53, "slope_cm-1_per_GPa": 5.9, "kinetic_energy_and_motion": "N 91%; stretches Ge–N"}, {"frequency_cm-1": 800, "symmetry": "Ag", "allowed_in": "Raman", "gruneisen_parameter": 1.43, "slope_cm-1_per_GPa": 5.8, "kinetic_energy_and_motion": "N 89%; stretches Ge–N"}, {"frequency_cm-1": 811, "symmetry": "E2g", "allowed_in": "Raman", "gruneisen_parameter": 1.48, "slope_cm-1_per_GPa": 6.0, "kinetic_energy_and_motion": "N 93%; stretches Ge–N"}, {"frequency_cm-1": 900, "symmetry": "E2g", "allowed_in": "Raman", "gruneisen_parameter": 1.33, "slope_cm-1_per_GPa": 6.0, "kinetic_energy_and_motion": "N 95%; stretches Ge–N"}, {"frequency_cm-1": 901, "symmetry": "E1u", "allowed_in": "infrared", "gruneisen_parameter": 1.36, "slope_cm-1_per_GPa": 6.2, "kinetic_energy_and_motion": "N 95%; stretches Ge–N"}, {"frequency_cm-1": 916, "symmetry": "Bu", "allowed_in": "neither Raman nor infrared", "gruneisen_parameter": 1.29, "slope_cm-1_per_GPa": 5.9, "kinetic_energy_and_motion": "N 95%; stretches Ge–N"}], "bulk_modulus_GPa": 199, "percent_change_of_axes_for_1_percent_of_volume": {"a": 0.35, "c": 0.3}}, "measured": ["Measured: bulk modulus 218 GPa (β)."], "structure": {"cell": {"a": 8.044, "c": 3.08}, "sites": [["Ge", "6h", 0.1714, 0.4063, 0.25], ["N", "2c", "1/3", "2/3", 0.25], ["N", "6h", 0.3306, 0.3028, 0.25]], "relaxed_in": "r²SCAN", "starting_structure": "a calculated one from the Materials Project"}, "ground_state": {"method": "r²SCAN", "program": "dft", "energy_above_hull_meV_per_atom": 0, "magnetic_order": "none"}, "notes_on_the_results": {"notes": ["A separate calculation of its harmonic spectrum, by frozen waves, found no imaginary mode at its own wavevectors."]}, "run_times": {"this_property": ["r²SCAN relaxation in a fixed cell, 5 runs (14 atoms, 300 k-points): from 5 s (2 steps) to 7 s (4 steps) on 16 vCPUs (AMD EPYC), summing to 30 s.", "r²SCAN DFPT Γ-point phonons with their ground state, 3 runs (14 atoms, 144 k-points): 18 to 21 s each on 16 vCPUs (AMD EPYC), summing to 58 s.", "Together these used 23 vCPU-minutes."]}}